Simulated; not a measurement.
{"property": "core-level binding energies and their shifts (XPS)", "surface": "aminated monoclinic HfO₂(001), with 3.8 bridging NH₂ and 3.8 bridging OH per nm²", "species": "EtOH (ethanol), adsorbed whole. Its O is bonded to 1 Hf of the surface. It donates 1 hydrogen bond and accepts 1 hydrogen bond.", "structure_from": "r²SCAN+rVV10 in our DFT code relaxed it, after a search with a learned potential. It's the lowest structure found in which the adsorbate stays whole, and its reactions, which may lead lower, weren't searched for. In that functional it lies at -1.10 eV from the clean slab and the free adsorbate.", "series": ["Core levels after adsorption of water and the alcohols, ROH, on aminated monoclinic HfO₂(001), with 3.8 bridging NH₂ and 3.8 bridging OH per nm², changing the group R", "Core levels after adsorption of ethyl compounds, EtX, on aminated monoclinic HfO₂(001), with 3.8 bridging NH₂ and 3.8 bridging OH per nm², changing the head group X", "Core levels after adsorption of EtOH on monoclinic HfO₂(001), changing how the surface is ended"], "slab": "The slab was cut from the bulk crystal, with 4 trilayers, of which the lowest is held. NH₃ was split on it, at places that were sought with the learned potential PET-MAD and ranked in r²SCAN+rVV10. Its back has the same ending, which is held too. Here its cell has 30 H, 8 N, 65 O, 32 Hf and 2 C in all, on 1.06 nm², which makes 0.95 of the added species per nm². The clean face is metastable, as a rearranged form of a slab of 128 atoms lies about 0.5 eV lower in r²SCAN+rVV10.", "definition": "A binding energy is the energy that takes one electron out of that atom's core shell, with the other electrons relaxed and the nuclei held, as in the main line of an X-ray photoelectron spectrum (XPS). It counts from the clean face's vacuum level, with the substrate's own lines held where they are on the clean face, as spectra are aligned in practice. A measured spectrum counts from the sample's Fermi level, and so lies several eV lower, so it's the distances between the lines here, the substrate's included, that compare with one. A shift is this line less the other, so that a positive one is a higher binding energy. Its initial-state part is the change in the depth of the shell's Kohn–Sham level without a hole, and its final-state part is the rest, which is negative where the hole is better screened. Satellites, multiplets and vibrations are left out.", "method": "Plane-wave PAW DFT in VASP 6.6.1, in r²SCAN, HSE06 and PBEsol, all on that one structure, with a cutoff of 450 eV, real-space projectors, Gaussian smearing of 0.05 eV, the Γ point, and the Coulomb kernel cut off across the vacuum. The PAW files are H, N_GW, O, Hf_sv_GW and C. Each energy is the difference of two self-consistent total energies, with and without the hole (ΔSCF). The hole is spherical and has no spin, and the rest of the core is frozen. The runs have no spin. The electron leaves the slab. Our own classical correction turns the thin slab, with a hole in every cell, into a thick solid with one hole. It treats the hole as a charge in a layered dielectric (after Komsa and Pasquarello, Phys. Rev. Lett. 110, 095505, 2013), whose permittivity is the slab's own answer to a field in r²SCAN. With a hole the bands' fillings are held, with few or no empty bands, so VASP's warnings of too few bands and of their order are expected. The energy is minimised until a step gains under 3 meV, or for at most 16 steps (twice, if those still gain over 30), in PBEsol from the ground state's orbitals, and then in each other functional from the last one's. That aims at the state which grows out of the ground state, though where the hole pulls an empty level down, electrons can drift into it. Charges are Bader's, from critic2, and count the hole's own. They're only a rough guide to a shift, since a hole makes its atom's basin swell, and the border between two atoms of one element moves easily. So a species' gain of Bader electrons overstates what the hole draws from the slab, most of all where its atom is bonded to the surface. A bond here is a distance within about 0.4 Å of the sum of two covalent radii.", "scale": "The calculation gives only differences, so each functional is made to match one measured line of each element, which no shift depends on: O 1s at 539.9 eV in H2O gas (as given by Ozaki et al., 2016); C 1s at 290.84 eV in CH4 gas (as given by Wang and Chong, 2025); Hf 4f7/2 at 14.2 eV from the Fermi level in hafnium (as given by the X-Ray Data Booklet), with HSE06 made to match r²SCAN on HfCl4 gas instead. ", "known_errors": "Our lab check was on OH, water and small molecules on oxides, half of them on TiO₂. r²SCAN missed 14 measured shifts between two lines of one element in one sample by 0.30 eV on average, or 11% of their mean size (HSE06 by 0.31 eV and PBEsol by 0.29 eV), and by 1.1 at most, and had the right sign in 14 of the 14 of 0.2 eV or more. It missed 4 distances between lines of unlike elements by 0.34 eV on average, or 0.16% (HSE06 by 0.26 eV and PBEsol by 0.53 eV), and by 0.5 at most. That met our own marks. It had no case like this one, with such a species on this sort of substrate, so these values' errors may be larger. A transition metal's own line in a compound is less sure: r²SCAN missed 6 measured shifts of Ti, Cr, Fe and Co between gases by 0.45 eV on average, or 18% (HSE06 by 0.30 eV). The scale of Hf is set in a metallic crystal, and carries over to other materials less well. On such scales r²SCAN's binding energies of gases were off from measurements by -0.1 to +0.1 eV for Sn, -1.2 to -0.3 eV for Ti, -1.1 to -0.3 eV for Cr, +0.3 to +0.4 eV for Fe and +0.2 to +0.9 eV for Co (at most 0.3%), and no other element was tested. A distance between such a line and another element's has that error too, and shifts between like compounds should be surer. On the molecules by which we chose the PAW files, r²SCAN's shifts differed on average from those of all-electron PySCF, whose whole core relaxes, by 0.03 eV for O (2%; 8 molecules; 0.05 eV in the final-state part alone), 0.05 eV for C (1%; 10 molecules; 0.03 eV in the final-state part alone) and 0.04 eV for Hf (2%; 3 molecules; 0.25 eV in the final-state part alone). In tests on a few insulators and semiconductors, a line moved by 0.03 eV on average and 0.16 at most with the holes twice as far apart, at the same coverage (21 holes, in PBEsol); by 0.03 eV on average and 0.10 at most with a thicker slab (9 holes, in PBEsol); by 0.01 eV on average and 0.08 at most with a finer k-mesh (15 holes, in PBEsol); by 0.03 eV on average and 0.13 at most with a cutoff of 600 eV and exact projectors (9 holes, in r²SCAN). Between our thin slabs of one compound, the distance of the substrate's own lines from each other varies by up to about 0.4 eV (0.7 in SrTiO₃). No shift of a surface species from a free molecule was checked against measurements, and such a one also has the error of the face's vacuum level. The lines are for this coverage, and include the field of the species in the other cells. In three PBEsol tests outside metals, a quarter of the coverage moved a line by 0.14 to 0.37 eV, or 14 to 27% of the species' change to the vacuum level. A line also depends on its structure: bonds 0.02 Å shorter moved one molecule's Hf 4f by 0.22 eV.", "substrate": {"about": "Its own lines are of a hole on one atom near the clean slab's middle, which is only 5 Å under its outermost atoms, moved by their initial-state shifts to the mean of that element's atoms there.", "binding_energy_eV": {"Hf 4f7/2": {"r²SCAN": 20.8, "HSE06": 20.77, "PBEsol": 20.41}, "O 1s": {"r²SCAN": 534.71, "HSE06": 534.7, "PBEsol": 534.81}}, "standard_deviation_of_those_atoms'_levels_in_r²SCAN_eV": {"Hf": 0.02, "O": 0.16}, "electronic_permittivity_in_the_slab's_middle_in_r²SCAN": 4.3, "change_of_the_vacuum_level_from_the_clean_face's_in_r²SCAN_eV": -0.59}, "lines": [{"line": "O 1s", "atom": "O1", "which_is": "O in EtOH, bonded to H and C, and to Hf of the surface", "atoms_like_it_with_itself": 1, "bond_lengths_ang": {"H": [0.99], "C": [1.43], "surface Hf": [2.37]}, "hydrogen_bonds": ["accepted from N, 2.26 Å from the H", "donated to O, 1.83 Å from the H"], "height_over_the_clean_face's_outermost_heavy_atom_ang": 0.7, "binding_energy_eV": {"r²SCAN": 537.94, "HSE06": 537.95, "PBEsol": 537.93}, "shifts": [{"from": "the substrate's own line", "eV": {"r²SCAN": 3.23, "HSE06": 3.26, "PBEsol": 3.11}, "initial-state_part_in_r²SCAN_eV": 1.87, "final-state_part_in_r²SCAN_eV": 1.36}, {"from": "free EtOH's O bonded to H and C", "eV": {"r²SCAN": -0.83, "HSE06": -0.81, "PBEsol": -0.91}, "initial-state_part_in_r²SCAN_eV": 1.17, "final-state_part_in_r²SCAN_eV": -2.0}], "in_r²SCAN": {"bader_charge_without_and_with_the_hole_e": [-1.26, -0.81], "species'_gain_of_bader_electrons_with_the_hole": 0.17, "correction_for_the_hole's_images_already_included_eV": 3.39}}, {"line": "C 1s", "atom": "C2", "which_is": "C in EtOH, bonded to 2 H, O and C", "atoms_like_it_with_itself": 1, "bond_lengths_ang": {"H": [1.09, 1.1], "O": [1.43], "C": [1.51]}, "height_over_the_clean_face's_outermost_heavy_atom_ang": 2.1, "binding_energy_eV": {"r²SCAN": 291.78, "HSE06": 291.85, "PBEsol": 291.69}, "shifts": [{"from": "free EtOH's C bonded to 2 H, O and C", "eV": {"r²SCAN": -0.56, "HSE06": -0.53, "PBEsol": -0.66}, "initial-state_part_in_r²SCAN_eV": 0.75, "final-state_part_in_r²SCAN_eV": -1.31}], "in_r²SCAN": {"bader_charge_without_and_with_the_hole_e": [0.48, -0.62], "species'_gain_of_bader_electrons_with_the_hole": 0.12, "correction_for_the_hole's_images_already_included_eV": 3.61}}, {"line": "C 1s", "atom": "C3", "which_is": "C in EtOH, bonded to 3 H and C", "atoms_like_it_with_itself": 1, "bond_lengths_ang": {"H": [1.09, 1.09, 1.09], "C": [1.51]}, "height_over_the_clean_face's_outermost_heavy_atom_ang": 3.0, "binding_energy_eV": {"r²SCAN": 290.47, "HSE06": 290.51, "PBEsol": 290.41}, "shifts": [{"from": "free EtOH's C bonded to 3 H and C", "eV": {"r²SCAN": -0.27, "HSE06": -0.24, "PBEsol": -0.36}, "initial-state_part_in_r²SCAN_eV": 0.8, "final-state_part_in_r²SCAN_eV": -1.07}], "in_r²SCAN": {"bader_charge_without_and_with_the_hole_e": [-0.01, -1.14], "species'_gain_of_bader_electrons_with_the_hole": 0.09, "correction_for_the_hole's_images_already_included_eV": 3.78}}, {"line": "Hf 4f7/2", "atom": "Hf4", "which_is": "surface Hf bonded to 5 O and N, and to O of the species", "atoms_like_it_with_itself": 1, "bond_lengths_ang": {"O": [2.0, 2.07, 2.11, 2.17, 2.23], "N": [2.21], "species O": [2.37]}, "height_over_the_clean_face's_outermost_heavy_atom_ang": -1.2, "binding_energy_eV": {"r²SCAN": 20.65, "HSE06": 20.62, "PBEsol": 20.27}, "shifts": [{"from": "the substrate's own line", "eV": {"r²SCAN": -0.15, "HSE06": -0.15, "PBEsol": -0.15}, "initial-state_part_in_r²SCAN_eV": -0.31, "final-state_part_in_r²SCAN_eV": 0.16}], "in_r²SCAN": {"bader_charge_without_and_with_the_hole_e": [2.61, 2.75], "correction_for_the_hole's_images_already_included_eV": 3.04}}], "agreement_of_the_functionals": {"shifts_whose_sign_they_agree_on": 5, "shifts_whose_sign_they_disagree_on": 0, "their_mean_span": "0.10 eV, or 10% of the shifts' mean size"}, "clean_face's_top_atoms'_binding_energies_in_r²SCAN_eV": ["Hf bonded to 5 O and N, 1.3 Å deep: 20.60", "O bonded to H and 2 Hf, 0.9 Å deep: 535.74", "Hf bonded to 6 O and N, 1.6 Å deep: 20.81", "O bonded to 2 Hf, 0.4 Å deep: 534.07", "O bonded to 3 Hf, 1.8 Å deep: 534.58", "O bonded to 4 Hf, 2.9 Å deep: 535.05"], "structure": {"about": "In Å, with z along the outward normal. The atoms with lines are numbered, and the rest of the species and the slab's nearest atoms follow.", "cell_ang": [[10.179, 0.0, 0.0], [0.0, 10.368, 0.0], [0.0, 0.0, 26.0]], "atoms": ["O1 0.00 0.00 0.00", "C2 -0.35 -0.27 1.36", "C3 0.32 0.72 2.29", "Hf4 -1.04 -0.91 -1.92", "H 0.02 1.74 2.03", "H 1.41 0.65 2.21", "H 0.04 0.53 3.32", "H -0.07 -1.30 1.61", "H -1.44 -0.19 1.40", "H 0.98 0.02 -0.12", "O 2.52 0.02 -1.10", "H 1.45 -1.29 -1.38", "O -2.60 0.03 -1.11", "O 0.18 0.64 -2.57", "O -1.58 -2.40 -3.31", "O 0.83 -1.99 -1.68", "N -1.83 -2.53 -0.65", "O -2.09 0.11 -3.61", "H -1.12 1.92 -0.42", "H -2.39 -2.26 0.15", "H -3.68 -1.17 -1.30", "H -1.18 -3.24 -0.34", "Hf 1.97 1.59 -2.31", "H 2.72 -2.30 0.11", "H -2.31 2.90 0.11", "N -1.80 2.62 -0.72", "Hf -3.14 1.58 -2.27", "H 2.78 2.92 0.10", "Hf -3.10 -3.59 -2.26", "Hf -0.51 1.22 -4.54", "O -4.30 -1.91 -1.57", "N 3.27 -2.56 -0.70", "Hf -2.72 -1.40 -4.96", "N 3.29 2.61 -0.72"]}, "run_times": ["the ground state of a slab in VASP, in PBEsol and then r²SCAN and then HSE06, with its answer to a field (137 atoms): 1,973 s on 16 vCPUs (Intel Xeon).", "a core hole of a slab in VASP, in PBEsol and then r²SCAN and then HSE06, 4 runs (137 atoms): 1,480 to 1,794 s each on 16 vCPUs (AMD EPYC, Intel Xeon)."]}